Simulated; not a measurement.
{"property": "adsorption energy", "adsorbate": "CF2", "adsorbate_name": "difluorocarbene", "adsorbate_formula": "CF2", "surface": "dried amorphous SiO₂, with strained, exposed Si and 1.4 free OH per nm²", "series": ["Adsorption of CF2 on amorphous SiO₂, changing how the surface is ended"], "definition": "The energy of the slab with one adsorbate, less those of the relaxed clean slab and the free adsorbate, so that a negative one means binding. It has no zero-point, thermal or spin–orbit term.", "method": "Plane-wave PAW DFT, with a dipole correction and Gaussian smearing of 0.01 eV, extrapolated to none. r²SCAN+rVV10 relaxed the slabs at a cutoff of 570 eV with the Γ point. rev-vdW-DF2, RPBE-D3, HSE06-D3 and ωB97M-V are self-consistent single points on those structures, at 510 eV (570 for ωB97M-V). D3 is the dftd3 library's, with zero damping for RPBE and Becke–Johnson damping for HSE06. The free adsorbate is in a box, at Γ. The DFT code's cutoffs are the middle of a smooth edge, and its single points have its search for lower electronic states. The slab's runs have no spin, and that with the adsorbate was tested for a magnetic state.", "slab": "The slab was cut from a glass that the learned potential PET-MAD-S 1.6 quenched from the melt, and that r²SCAN+rVV10 relaxed to zero stress. Its lower part is held, and the cut bonds there are capped with H or OH. That potential chose which silanols to condense, and annealed the top, and r²SCAN+rVV10 then chose among several forms. Its cell has 58 O, 29 Si and 8 H, and one adsorbate on one side, which is 0.69 per nm².", "search": "The learned potential PET-MAD with D3 proposed poses from 80 starts and 24 further moves, and a second search proposed other sites for a product. DFT took a few steps in 17 trials, and went on to relax 8. The search was for the whole molecule, and didn't look for its reactions, whose products may lie much lower. Starts were put in contact, so a barrier may lie between the gas and a structure here.", "known_errors": "Against 14 measured energies of small molecules on hydroxylated silica, r²SCAN+rVV10 failed our check. It missed them by 0.51 eV on average (95% of their mean), mostly binding too strongly, and changes between like cases by 0.30 eV (326%). The other methods' errors in the energies were 83% in rev-vdW-DF2, 78% in RPBE-D3, 101% in HSE06-D3 and 93% in ωB97M-V. All but one of those cases set a powder against the best site of a small patch of glass, which has deep hollows and strained Si. They leave out additions across a Si–O bond, by a rule made after the first results. On quartz, the one crystal, r²SCAN+rVV10's error was 5%. None of those adsorbates had F. In 76 adsorptions of molecules on silicon and, less often, its oxide and nitride, mostly weak ones, the mean differences from our values corrected to CCSD(T) were 8% (0.05 eV) for r²SCAN+rVV10, 10% for rev-vdW-DF2, 12% for ωB97M-V, 15% for RPBE-D3 and 17% for HSE06-D3. In 70 random cases, two searches that were at least as thorough as this one differed by over 0.05 eV in five (by up to 1.2 eV, or about 50%), and in a sixth only one of them found a minimum with the molecule whole. So a lower structure is missed in a few per cent or more. In 25 cases, 1.3 to 2 times the area moved the energy by 0.02 eV on average (1%), and 0.19 at most. In 27 cases on nine crystalline faces, a slab half as thick again moved it by 0.01 eV on average (1%) and 0.08 at most, but on rutile TiO₂(110) the thickness moved it by up to 0.3 eV (12%). ", "notes": ["This is one patch of 1.5 nm² of one glass, whose sites differ from each other and from other patches'. It has strained small rings, and hollows about 5 Å deep. Its two silanols are a vicinal pair, with no hydrogen bond. One top Si is strongly flattened, and may be unusually reactive.", "The energies here count from a higher, metastable form."], "adsorption_energy_eV": {"r²SCAN+rVV10": -0.42, "rev-vdW-DF2": -0.37, "RPBE-D3": -0.3, "HSE06-D3": -0.38, "ωB97M-V": -0.36}, "lower_product_from_another_start": {"about": "So in r²SCAN+rVV10 the whole adsorbate is at best metastable. The barrier to this wasn't calculated and may be high, and other products may lie lower.", "binding": "Its C is bonded to 1 O and 1 Si of the surface. It has gone into one of the slab's bonds. Within the slab 1 Si–O bond opened."}, "in_r²SCAN+rVV10": {"geometry": {"about": "A bond here is a distance within 0.4 Å of the sum of two covalent radii, or 0.3 Å with H.", "binding": "No atom of it is within bonding distance of the surface, and it has no ordinary hydrogen bond.", "pair_that_comes_nearest_to_a_bond_ang": {"adsorbate C to surface H": 1.98}, "height_of_its_lowest_F_over_the_outermost_O_ang": 0.71, "its_most_changed_bonds_free_and_adsorbed_ang": {"C–F": [[1.305, 1.291], [1.305, 1.303]]}, "largest_move_in_the_slab_but_for_H_ang": {"O": 0.02}, "shortest_distance_to_its_periodic_images_ang": 10.85}, "parts_of_the_energy_eV": {"straining_the_slab": 0.02, "straining_the_adsorbate": 0.01, "joining_the_two_in_those_shapes": -0.45}, "rVV10's_term_within_the_whole_eV": -0.12, "bader_charges_e": {"net_on_the_adsorbate's_atoms": 0.03}, "dipole_of_the_free_adsorbate_debye": 0.68, "shift_of_the_vacuum_level_on_adsorption_eV": -0.11, "vibrations": {"about": "Harmonic and unscaled. The slab is fixed. Modes against the surface are rough, and those under 100 cm⁻¹ aren't listed.", "free_per_cm": [1214, 1086, 669], "adsorbed_per_cm": [1259, 1134, 672, 237, 109], "change_of_zero_point_energy_on_adsorption_eV": 0.04}, "structure": {"about": "In Å, from the slab's nearest atom, with z along the outward normal.", "cell_ang": [[12.048, 0.0, 0.0], [-0.184, 12.041, 0.0], [0.0, 0.0, 27.0]], "adsorbate": ["C -0.77 -1.71 0.64", "F -1.57 -1.83 1.65", "F -0.31 -2.91 0.41"], "nearest_atoms_of_the_slab": ["H 0.00 0.00 0.00", "O -2.90 -2.65 -0.80", "O 0.45 0.86 -0.16", "Si -2.39 -3.88 -1.83", "O -1.49 -2.80 -2.69", "O -1.29 -5.11 -1.91", "O -3.86 -0.23 -0.75", "Si -4.19 -1.74 -1.28", "O -1.92 1.76 -0.92", "Si -0.30 1.95 -1.07"]}}, "orbital_levels_from_the_vacuum_eV": {"about": "A thin slab's edges differ from a thick crystal's, and may be those of either face. An empty level within 1.2 eV of the vacuum is left out.", "r²SCAN+rVV10": {"clean_slab_over_the_whole_zone": {"highest_filled": -8.0, "lowest_empty": -2.19}, "free_adsorbate": {"highest_filled": -7.59, "lowest_empty": -3.33}, "with_the_adsorbate_on_the_mesh": {"highest_filled": -7.93, "lowest_empty": -3.77, "shares_of_those_on_the_adsorbate": [0.16, 0.93]}}, "HSE06": {"clean_slab_over_the_whole_zone": {"highest_filled": -8.93, "lowest_empty": -2.01}, "free_adsorbate": {"highest_filled": -8.5, "lowest_empty": -2.8}, "with_the_adsorbate_on_the_mesh": {"highest_filled": -8.84, "lowest_empty": -3.21, "shares_of_those_on_the_adsorbate": [0.23, 0.92]}}}, "runs_below": "They are those on the slab with its adsorbate, and any that ran out of memory. The references' had like inputs, and are left out with their warnings. The first steps were stopped after six on purpose, which the DFT code can call a failure.", "run_times": ["search for poses with the learned potential PET-MAD-S 1.6.0 and D3 (98 atoms): 704 s on 16 vCPUs (Intel Xeon).", "r²SCAN+rVV10 first steps from several poses in the DFT code, 5 runs (98 atoms): 149 to 431 s each on 8 vCPUs (AMD EPYC, Intel Xeon).", "r²SCAN+rVV10 relaxation, 6 runs (98 atoms): 72 to 185 s each on 8 vCPUs (AMD EPYC, Intel Xeon).", "relaxations with a learned potential, and not DFT (98 atoms): 35 s on one shared H100.", "r²SCAN+rVV10 forces at displaced structures, for vibrations, in the DFT code (98 atoms): 331 s on 8 vCPUs (AMD EPYC).", "r²SCAN+rVV10 single point, 2 runs (98 atoms): 62 to 207 s each on 8 vCPUs (AMD EPYC).", "rev-vdW-DF2 and RPBE single points, 2 runs (98 atoms): 40 to 41 s each on 8 vCPUs (AMD EPYC).", "HSE06 single point, 2 runs (98 atoms): 11 to 12 s each on one H200.", "ωB97M-V single point, 2 runs (98 atoms): 16 to 24 s each on one H200."]}